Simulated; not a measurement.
{"formula": "Zr5TaRh6", "space_group": "C2/m", "property": "relaxed structure and formation energy", "method": {"name": "r²SCAN", "program": "dft", "known_error": "On alloys and other crystals with few anions or none in our tests, it missed measured formation enthalpies by 0.05 eV per atom and volumes by 1.5% on average. Its competing phases and elements may have used any of our builds. Put on one zero, their energies agreed within 0.13 meV per atom in nine of ten, but about one magnetic run in fifty ended in another state."}, "notes": ["A learned potential took the relaxation's first steps, and DFT finished it. No distortion of lower symmetry was looked for, except any that an order of spins or orbitals brings, so the crystal may be unstable against one.", "The values with spin–orbit coupling rest on a further run, with no atom moved. All the others leave it out.", "The hull is built from a list of measured and predicted phases of these elements, in the same method. Most of those were relaxed by a learned potential and then loosely by DFT, which in a few left the potential's cell as it was.", "In our tests the cohesive energies of 22 transition metals missed by 0.4 eV per atom on average, and a compound carries its elements' errors in proportion.", "The states at the Fermi level are averaged over about 0.1 eV.", "A label such as Zr1 counts that element's sites, in the structure's order.", "The formation energy is relative to ω-Zr (lower in r²SCAN than its usual form), bcc Ta and fcc Rh.", "Our list of phases has no other structure of this formula, so none was compared."], "structure": {"cell": {"a": 15.363, "b": 4.303, "c": 6.627, "beta": 102.45}, "sites": [["Zr", "2a", 0, 0, 0], ["Zr", "4i", 0.3231, 0, 0.9113], ["Zr", "4i", 0.3247, 0, 0.4125], ["Ta", "2c", 0, 0, 0.5], ["Rh", "4i", 0.1406, 0, 0.3239], ["Rh", "4i", 0.1407, 0, 0.8169], ["Rh", "4i", 0.4999, 0, 0.2663]], "relaxed_in": "r²SCAN", "before_relaxation": {"source": "a guess, made by putting other elements into another crystal's structure, and relaxing or resizing it with learned potentials", "space_group": "C2/m", "cell": {"a": 15.242, "b": 4.334, "c": 6.656, "beta": 102.68}, "sites": [["Zr", "2a", 0, 0, 0], ["Zr", "4i", 0.324, 0, 0.9123], ["Zr", "4i", 0.325, 0, 0.4127], ["Ta", "2c", 0, 0, 0.5], ["Rh", "4i", 0.1405, 0, 0.3242], ["Rh", "4i", 0.1413, 0, 0.8166], ["Rh", "4i", 0.4994, 0, 0.2691]]}}, "values": {"formation_energy_eV_per_atom": -0.824, "energy_above_hull_meV_per_atom": 0, "cohesive_energy_eV_per_atom": 6.58, "band_gap_eV": 0.0, "states_at_fermi_level_per_eV_per_atom": 0.45, "unenhanced_sommerfeld_coefficient_mJ_per_K2_per_mol_of_atoms": 1.07, "density_g_per_cm3": 9.74, "volume_Å3_per_atom": 17.82, "magnetic_order": "none", "formation_energy_with_spin_orbit_eV_per_atom": -0.824, "band_gap_with_spin_orbit_eV": 0.0, "states_at_fermi_level_with_spin_orbit_per_eV_per_atom": 0.45, "dimensions_of_bonding": 3, "is_polar": false, "nearest_neighbours_Å": {"Ta–Rh": 2.65, "Zr–Rh": 2.7}, "neighbours": {"Zr1": "8 Rh (4 at 2.70 and 4 at 2.78 Å), 2 Ta at 3.31 Å and 4 Zr at 3.42 Å", "Zr2": "7 Rh (1 at 2.74, 4 at 2.78 and 2 at 3.19 Å) and 8 Zr at 3.31 to 3.51 Å", "Zr3": "7 Rh (4 at 2.75, 1 at 2.76 and 2 at 3.05 Å), 6 Zr at 3.31 to 3.52 Å and 2 Ta at 3.40 Å", "Ta": "8 Rh (4 at 2.65 and 4 at 2.67 Å) and 6 Zr (2 at 3.31 and 4 at 3.40 Å)", "Rh1 and Rh2": "1 Ta at 2.67 Å, 6 Zr at 2.70 to 2.78 Å and 2 Rh at 3.01 Å", "Rh3": "2 Ta at 2.65 Å, 6 Zr (2 at 2.78, 2 at 3.05 and 2 at 3.19 Å) and 5 Rh (4 at 3.01 and 1 at 3.10 Å)"}, "lowest_mixture_of_other_formulas": [{"formula": "ZrRh", "space_group": "Pnma", "share_of_atoms": 0.75, "formation_energy_eV_per_atom": -0.871, "structure_is_from": "the Materials Project"}, {"formula": "Zr2TaRh5", "space_group": "Pbam", "share_of_atoms": 0.167, "formation_energy_eV_per_atom": -0.807, "structure_is_by_analogy": true}, {"formula": "Ta3Rh", "space_group": "Pm-3n", "share_of_atoms": 0.083, "formation_energy_eV_per_atom": -0.364, "structure_is_by_analogy": true}], "energy_above_that_mixture_meV_per_atom": -5}, "notes_on_the_results": {"notes": ["The relaxed crystal is itself among the listed phases, one built by analogy with a form of TaRh₆Zn₅.", "No lower state came from starting with parallel spins."]}, "run_times": {"relaxation_and_ground_state": ["The learned potential PET-MAD, first guess at the structure, which DFT may not use (12 atoms): 11 s on 4 vCPUs (AMD EPYC).", "r²SCAN single point, 2 runs (12 atoms): 12 s (160 k-points, light settings) and 24 s (48 k-points, spin-polarised) on 4 vCPUs.", "r²SCAN single point, 3 runs (12 atoms): from 11 s (160 k-points, spin-polarised, light settings) to 15 s (540 k-points) on 16 vCPUs (AMD EPYC), summing to 38 s.", "r²SCAN relaxation (12 atoms, 200 k-points, 5 steps): 17 s on 16 vCPUs (AMD EPYC).", "r²SCAN single point with band energies (12 atoms, 225 k-points, bands at 315 k-points): 24 s on 16 vCPUs (AMD EPYC).", "r²SCAN single point with density of states (12 atoms, 100 k-points, 800-point k-mesh for the density of states): 16 s on 16 vCPUs (AMD EPYC).", "r²SCAN+SOC single point with density of states (12 atoms, 100 k-points, 800-point k-mesh for the density of states): 53 s on 16 vCPUs (AMD EPYC).", "Together these used 43 vCPU-minutes."]}}